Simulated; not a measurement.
{"formula": "Ba2ZnMoO6", "space_group": "Fm-3m", "property": "electronic permittivity and Born charges", "method": {"name": "HSE06 perturbation theory, with the ions held, on the structure from r²SCAN", "program": "dft", "known_error": "In our tests of HSE06 on 19 crystals without moments, the electronic permittivity was typically 2% from the measured one, and at worst 35% too low."}, "notes": ["The indices and the reflectance, at normal incidence, hold well below the gap and above the vibrations, and the polarisability is by Clausius and Mossotti's relation.", "Tensors have x along a and y in the plane of a and b, and a Born tensor is that of the atom at its site's listed position, with a row for each direction of the field.", "The structure's stability wasn't tested in HSE06.", "The remaining notes are on the crystal's structure and ground state.", "The gap in r²SCAN is typically 20 to 30% too narrow, by our tests."], "structure": {"cell": {"a": 8.111}, "sites": [["Ba", "8c", 0.25, 0.25, 0.25], ["Zn", "4a", 0, 0, 0], ["Mo", "4b", 0.5, 0.5, 0.5], ["O", "24e", 0.2626, 0, 0]], "relaxed_in": "r²SCAN", "starting_structure": "a calculated one from the Materials Cloud three-dimensional crystals database, as copied in the data set Massive Atomic Diversity"}, "values": {"electronic_permittivity": 4.63, "refractive_index": 2.15, "principal_refractive_indices": [2.151, 2.151, 2.151], "birefringence": 0.0, "reflectance_below_the_gap": 0.133, "electronic_polarisability_Å3_per_formula_unit": 17.4, "electronic_permittivity_tensor": [[4.63, 0, 0], [0, 4.63, 0], [0, 0, 4.63]], "born_charges_e": [{"site": "Ba", "mean": 2.8}, {"site": "Zn", "mean": 3.37}, {"site": "Mo", "mean": 7.26}, {"site": "O", "mean": -2.7, "tensor": [[-4.31, 0, 0], [0, -1.9, 0], [0, 0, -1.9]]}]}, "ground_state": {"method": "r²SCAN", "program": "dft", "energy_above_hull_meV_per_atom": 0, "magnetic_order": "none"}, "run_times": {"this_property": ["HSE06 single point (10 atoms, 3×3×3 k-mesh): 15 s on 16 vCPUs (AMD EPYC).", "HSE06 DFPT permittivity and Born charges with their ground state (10 atoms, 3×3×3 k-mesh, 4×4×4 k-mesh for the field's response in a reduced basis, 3×3×3 k-mesh for the exact exchange in that response): 97 s on 16 vCPUs (AMD EPYC).", "Together these used 30 vCPU-minutes."]}}